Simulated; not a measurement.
{"formula": "La2PtAg", "space_group": "P2_1/m", "property": "electric field gradients and quadrupole couplings", "method": {"name": "r²SCAN", "program": "dft", "known_error": "These runs use's own PAW data, which differ from the ground state's."}, "notes": ["The gradients are for atoms at rest. Vzz is the tensor's principal value of largest size. A coupling is the size of eQVzz/h, for the isotope's tabulated quadrupole moment Q (Stone, IAEA, INDC(NDS)-0833, 2021). A site's number counts its element's sites in the structure's order.", "Spin–orbit coupling is left out, which can move the gradients at and beside Pt. In our tests it moved some heavy elements' by next to nothing, and Bi's in Bi₂Se₃ by over half.", "We haven't compared a gradient at Pt with measurement, so the known error doesn't cover it."], "caution": "Some of these results are doubtful; see the notes after them.", "structure": {"cell": {"a": 6.016, "b": 4.681, "c": 8.21, "beta": 109.37}, "sites": [["La", "2e", 0.2238, 0.25, 0.1623], ["La", "2e", 0.2377, 0.25, 0.7083], ["Pt", "2e", 0.6914, 0.25, 0.046], ["Ag", "2e", 0.6544, 0.25, 0.5382]], "relaxed_in": "r²SCAN", "starting_structure": "a guess, made by putting other elements into another crystal's structure, and relaxing or resizing it with learned potentials"}, "values": {"sites": {"La1": {"Vzz_1e21_V_per_m2": 3.22, "asymmetry": 0.76, "isotope": "139La", "quadrupole_coupling_size_MHz": 16.1, "highest_NQR_line_MHz": 3.23}, "La2": {"Vzz_1e21_V_per_m2": 5.3, "asymmetry": 0.37, "isotope": "139La", "quadrupole_coupling_size_MHz": 26.4, "highest_NQR_line_MHz": 5.58}, "Pt": {"Vzz_1e21_V_per_m2": 12.1, "asymmetry": 0.53, "Vzz_axis": "along c"}, "Ag": {"Vzz_1e21_V_per_m2": 7.16, "asymmetry": 0.7}}}, "ground_state": {"method": "r²SCAN", "program": "dft", "energy_above_hull_meV_per_atom": 0, "magnetic_order": "none"}, "notes_on_the_results": {"notes": ["By Löwdin's projections in the DFT code, Pt's d orbitals hold 8.95 electrons, and dxy + dx²−y² − (dxz + dyz)/2 − dz² is −0.03, with z along the axis of Vzz. These counts move charge from anions to cations, so they compare only between sites with like neighbours, and to about 0.03 electron. A positive imbalance makes Vzz more positive, but uneven p orbitals, which aren't counted, often outweigh it.", "The gradient at Pt is what is left of large parts that cancel.", "At La1, La2 and Ag, a coarser mesh of k-points may change the gradient by up to a quarter, or by 0.04 × 10²¹ V/m² where it is small.", "The remaining notes are on the crystal's structure and ground state.", "Learned potentials relaxed some other structures of this formula and put them higher, and DFT didn't calculate them, so one may still be lower."]}, "run_times": {"this_property": ["r²SCAN single point with electric field gradients (8 atoms, 1,820 k-points): 2.0 min on 16 vCPUs (Intel Xeon).", "r²SCAN single point with electric field gradients on a coarser k-mesh as a check (8 atoms, 880 k-points): 2.1 min on 4 vCPUs (Intel Xeon).", "r²SCAN single point (8 atoms, 420 k-points): 14 s on 16 vCPUs (AMD EPYC).", "Together these used 44 vCPU-minutes."]}}